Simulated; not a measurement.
{"property": "segregation of a dopant, solute or vacancy to a planar fault", "host": "Al", "host_structure": "fcc", "fault": "coherent twin boundary on (1 1 1)", "guest": "Ti on a site of Al", "series": ["Guests on sites of Al at the coherent twin boundary on (1 1 1) in fcc Al"], "definition": "A segregation energy is that of the cell with the guest at a site, less that with it at the reference, 9.2 Å from the fault's middle. A negative one means that the fault binds the guest.", "method": "r²SCAN in VASP 6.6.1, with plane waves and PAW, in a fixed periodic cell of 192 sites, in which the faults lie 18 Å apart and the guest 9.8 Å from its images. The learned potential PET-MAD, which knows no charge, relaxed 15 starts, with the guest or its neighbours pushed off each site. r²SCAN relaxed every atom, from each ideal site, with no shake to break a start's symmetry. It took the PAW files Al and Ti_sv, and our own optimiser moved the atoms. Any Bader charges are critic2's, on VASP's grid, and any moments are within the PAW spheres. The plane waves had a cutoff of 350 eV, with Gaussian smearing of 0.2 eV, and energies are taken to zero width. It was relaxed on 4×4×1 k-points, and its energy is on 10×10×2. Each final structure was run with and without spin, on the coarser mesh, and the lower state kept. PBEsol and RPBE repeated the main sites as single points on r²SCAN's structures, at 350 and 350 eV. The structures were scaled by 1.007 for PBEsol and 1.018 for RPBE, which brings the pure host to that functional's own volume. There is no spin–orbit coupling, and no vibration or temperature. Neighbours are listed out to 3.44 Å, or to 1.22 times the nearest one's distance if that is more. The clean fault's and the perfect crystal's values are from smaller cells, with their own meshes and cutoffs.", "known_errors": "No segregation energy has been checked directly. The changes that they imply in an intrinsic fault's energy missed their check against four measured alloys of Cu and Ag, with 5 to 10% of solute: all fell, as measured, but the median error was 75% (8 mJ/m²), and the three of Cu fell too far. Wider or longer cells, or denser k-meshes, moved the energies of ten substitutional solutes in nonmagnetic elemental metals by 0.005 eV (5%) on average, and at most by 0.02. Larger cells weren't tried in compounds. A search with three times the starts and no symmetry changed one of 13 cases drawn at random, none of them an interstitial, by over 0.01 eV. That was Ni in TiN, by 0.06, which can leave its site in several directions. A metal's expansion is an estimate, corrected by the finer mesh's stress and a guessed stiffness, and can differ by 0.05 Å from its relaxed structure's. Any checks and tests that are quoted were made in another program, our DFT code, on like cells. On six nonmagnetic solutes in metals, the two programs' segregation energies differed on average by 0.005 eV (6%) in r²SCAN, and 0.006 (9%) in PBEsol and RPBE.", "doubts": ["Some of these results are doubtful; see the notes after them."], "segregation_energy_on_the_site_nearest_the_fault's_middle_eV": {"r2SCAN": -0.003, "PBEsol": -0.006, "RPBE": -0.008}, "agreement": "Every method is within 0.01 of zero.", "sites": [{"height_ang": 0.0, "segregation_energy_eV": {"r2SCAN": -0.003, "PBEsol": -0.006, "RPBE": -0.008}, "r2SCAN": {"without_the_guest": {"stacking": "hexagonal", "neighbours_ang": "6 Al at 2.821, 6 Al at 2.838"}, "neighbours_ang": "6 Al at 2.808, 6 Al at 2.813", "move_off_the_site_ang": 0.0, "bader_charge_e": 1.0, "segregation_on_the_coarser_mesh_eV": -0.035}}, {"height_ang": -2.32, "segregation_energy_eV": {"r2SCAN": 0.04, "PBEsol": 0.084, "RPBE": 0.085}, "r2SCAN": {"without_the_guest": {"stacking": "cubic", "neighbours_ang": "9 Al at 2.820, 3 Al at 2.838"}, "neighbours_ang": "3 Al at 2.780, 6 Al at 2.814, 3 Al at 2.853", "move_off_the_site_ang": 0.1, "bader_charge_e": 1.0, "segregation_on_the_coarser_mesh_eV": -0.012}}, {"height_ang": -4.62, "segregation_energy_eV": {"r2SCAN": 0.068}, "r2SCAN": {"without_the_guest": {"stacking": "cubic", "neighbours_ang": "9 Al at 2.820, 3 Al at 2.824"}, "neighbours_ang": "3 Al at 2.798, 9 Al at 2.806", "move_off_the_site_ang": 0.01, "bader_charge_e": 1.0, "segregation_on_the_coarser_mesh_eV": 0.009}}, {"height_ang": -6.93, "segregation_energy_eV": {"r2SCAN": 0.069}, "r2SCAN": {"without_the_guest": {"stacking": "cubic", "neighbours_ang": "12 Al at 2.822"}, "neighbours_ang": "12 Al at 2.807", "move_off_the_site_ang": 0.0, "bader_charge_e": 1.0, "segregation_on_the_coarser_mesh_eV": 0.038}}, {"height_ang": -9.24, "role": "the reference", "stands_at_eV": 0.0, "r2SCAN": {"without_the_guest": {"stacking": "cubic", "neighbours_ang": "12 Al at 2.821"}, "neighbours_ang": "12 Al at 2.805", "move_off_the_site_ang": 0.0, "bader_charge_e": 1.0}}], "change_in_the_fault's_energy_for_each_percent_of_those_sites_mJ_per_m2": {"about": "It's an estimate for dilute guests spread at random, with no segregation. One part sums the energies on the 5 atomic planes of Al nearest the fault, and is uncertain by about 8.0, from the reference alone. The other is from the clean fault's energies in our DFT code under biaxial strains of ±2%, as each per cent changes the lattice by +0.021%, taken as alike along all axes.", "r2SCAN": 5.0, "its_parts": {"from_the_sites": 5.0, "from_the_lattice": 0.0}}, "relaxation_volume_at_the_reference_from_the_cell's_pressure_r2SCAN_ang3": 1.0, "clean_fault_r2SCAN": {"energy_mJ_per_m2": 64.7, "expansion_along_the_normal_ang": 0.02, "volume_for_each_site_ang3": 15.91}, "perfect_crystal_r2SCAN": {"space_group": "Fm-3m (225)", "unstrained_cell_to_which_the_indices_refer": {"a_ang": 3.989, "b_ang": 3.989, "c_ang": 3.989, "alpha": 90.0, "beta": 90.0, "gamma": 90.0}, "bulk_modulus_at_fixed_shape_and_sites_GPa": 93}, "structures_r2SCAN": {"about": "The atoms are those nearest the guest, in Å from it, with z along the fault's normal.", "cell_ang": [[8.462, -4.885, 0.0], [0.0, 9.771, 0.0], [0.0, 0.0, 36.941]], "at_a_height_of_0.0_ang": ["Ti 0.000 0.000 0.000", "Al 1.396 2.437 0.000", "Al 2.808 -0.009 0.000", "Al -1.412 -2.427 0.000", "Al 1.412 -2.427 0.000", "Al -2.808 -0.009 0.000", "Al -1.396 2.437 0.000", "Al -1.400 0.809 -2.302", "Al -1.400 0.809 2.302", "Al 0.000 -1.617 -2.302", "Al 0.000 -1.617 2.302", "Al 1.400 0.809 -2.302", "Al 1.400 0.809 2.302", "Al -2.850 -1.646 -2.334", "Al -2.850 -1.646 2.334", "Al 2.850 -1.646 -2.334", "Al 2.850 -1.646 2.334", "Al 0.000 3.291 -2.334", "Al 0.000 3.291 2.334", "Al 4.215 0.798 -2.326", "Al 4.215 0.798 2.326", "Al -2.799 3.251 -2.326", "Al -2.799 3.251 2.326", "Al -1.416 -4.049 -2.326", "Al -1.416 -4.049 2.326", "Al 1.416 -4.049 -2.326", "Al 1.416 -4.049 2.326", "Al 2.799 3.251 -2.326", "Al 2.799 3.251 2.326", "Al -4.215 0.798 -2.326"], "at_the_reference": ["Ti 0.000 0.000 0.000", "Al 1.401 0.809 -2.289", "Al -1.401 -0.809 2.289", "Al 1.401 -0.809 2.289", "Al 0.000 -1.618 -2.289", "Al 0.000 1.618 2.289", "Al -1.401 0.809 -2.289", "Al 1.403 2.430 0.000", "Al 2.806 0.000 0.000", "Al -1.403 -2.430 0.000", "Al 1.403 -2.430 0.000", "Al -2.806 0.000 0.000", "Al -1.403 2.430 0.000", "Al 2.847 1.644 2.316", "Al -2.847 -1.644 -2.316", "Al 0.000 -3.287 2.316", "Al 2.847 -1.644 -2.316", "Al -2.847 1.644 2.316", "Al 0.000 3.287 -2.316", "Al -4.214 -0.799 2.311", "Al 2.799 3.250 -2.311", "Al -2.799 -3.250 2.311", "Al 4.214 0.799 -2.311", "Al -1.415 -4.049 -2.311", "Al 2.799 -3.250 2.311", "Al 1.415 -4.049 -2.311", "Al 4.214 -0.799 2.311", "Al -4.214 0.799 -2.311", "Al -1.415 4.049 2.311", "Al -2.799 3.250 -2.311"]}, "notes_on_the_results": {"doubts": ["The two farthest sites differ by 0.069 eV, or 101% of the largest energy near the fault, so the reference is that uncertain."]}, "run_times": ["r²SCAN relaxation of the perfect crystal, in VASP (1 atoms): 258 s on 16 vCPUs (AMD EPYC).", "r²SCAN relaxation of a fault, with single points of it and of the perfect crystal, in VASP (16 atoms): 1,008 s on 32 vCPUs (AMD EPYC).", "a search of a guest's sites and forms on the learned potential PET-MAD (192 atoms): 78 s on 16 vCPUs (AMD EPYC).", "r²SCAN runs of the wide cell without a guest, in VASP, 2 runs (192 atoms): 2,560 to 6,340 s each on 32 vCPUs (AMD EPYC).", "r²SCAN relaxation and single point of a guest at one site, in VASP, 5 runs (192 atoms): 5,951 to 15,040 s each on 32 vCPUs (AMD EPYC, Intel Xeon).", "PBEsol search for the perfect crystal's volume, in VASP (1 atoms): 50 s on 16 vCPUs (AMD EPYC).", "PBEsol single points on r²SCAN's structures, in VASP, 3 runs (192 atoms): 2,810 to 4,816 s each on 32 vCPUs (AMD EPYC).", "RPBE search for the perfect crystal's volume, in VASP (1 atoms): 55 s on 16 vCPUs (AMD EPYC).", "RPBE single points on r²SCAN's structures, in VASP, 3 runs (192 atoms): 2,023 to 3,659 s each on 32 vCPUs (AMD EPYC)."]}